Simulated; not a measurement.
{"formula": "C8H4N4O2Pb", "space_group": "C222_1", "property": "orbital make-up of the electronic states", "method": {"name": "r²SCAN+rVV10, with Löwdin's projections of the states", "program": "our DFT code", "known_error": "In our tests on 61 crystals, our DFT code and VASP agreed within 0.05 eV on a centre and 1 point on a share nine times in ten, but another choice of orbitals often changes a share by 10 to 60% of itself, and typically moves a centre by 0.1 eV, or by 0.3 for an early metal's d and 0.7 for a metal's p."}, "notes": ["Our DFT code projects the states on free atoms' orbitals, made orthogonal by Löwdin's method, and our own script averages over energy, so counts and shares are approximate.", "A shell's centre is the mean energy of the middle 80% of its filled states, over all its element's atoms, and its marks are the means around their 10% and 90% points. Its count includes its share of the bonds, so a formally empty shell has one too.", "What a shell has below the lowest energy that is counted, as in the 2s bands of N, O and F, is left out, so its count can be short.", "Energies are from the valence-band top, and states are counted down to −12 eV, or −17 for Pb 6s. A shell may have gaps between its marks, so its centre is a mean and needn't be a level. Weight in a distant band can pull a mark far out, and the centre too.", "The shares of the highest filled and the lowest empty state are means over any states that are degenerate with them. Those within 0.3 eV can differ, since a flatter band nearby can outweigh that state.", "The rest of the states lies in shells that aren't named, such as most elements' outer s, or in no orbital, as between the atoms.", "These states are calculated without spin–orbit coupling, which would split Pb 6p.", "The remaining notes are on the crystal's structure and ground state.", "The gap in r²SCAN+rVV10 is typically 20 to 30% too narrow, by our tests."], "caution": "The crystal's structure or ground state is in some doubt; see the notes after the results.", "values": {"filled_shells": {"Pb 6s": {"electrons_per_atom": 1.9, "centre_eV": -5.0, "lower_mark_eV": -8.3, "upper_mark_eV": -0.3}, "Pb 6p": {"electrons_per_atom": 1.0, "centre_eV": -2.97, "lower_mark_eV": -7.3, "upper_mark_eV": -0.5}, "C 2p": {"electrons_per_atom": 2.7, "centre_eV": -4.64, "lower_mark_eV": -9.7, "upper_mark_eV": -0.7}, "O 2p": {"electrons_per_atom": 4.7, "centre_eV": -3.35, "lower_mark_eV": -7.5, "upper_mark_eV": -0.9}, "N 2p": {"electrons_per_atom": 3.3, "centre_eV": -3.43, "lower_mark_eV": -9.5, "upper_mark_eV": -0.5}, "H 1s": {"electrons_per_atom": 0.7, "centre_eV": -5.38, "lower_mark_eV": -9.4, "upper_mark_eV": -2.8}}, "shares_within_0.3_eV_of_the_valence_band_top_percent": {"C 2p": 38, "N 2p": 33, "O 2p": 15, "Pb 6s": 7, "Pb 6p": 3, "the rest": 5}, "shares_within_0.3_eV_of_the_conduction_band_bottom_percent": {"C 2p": 73, "O 2p": 11, "N 2p": 9, "Pb 6p": 2, "the rest": 4}, "shares_of_the_highest_filled_state_percent": {"O 2p": 35, "N 2p": 25, "Pb 6s": 16, "C 2p": 14, "Pb 6p": 5, "the rest": 4}, "shares_of_the_lowest_empty_state_percent": {"C 2p": 71, "O 2p": 11, "N 2p": 10, "Pb 6p": 4, "the rest": 4}}, "structure": {"cell": {"a": 7.006, "b": 17.06, "c": 7.329}, "sites": [["Pb", "4b", 0, 0.0617, 0.25], ["C", "4b", 0, 0.56, 0.25], ["C", "4b", 0, 0.6455, 0.25], ["C", "4b", 0, 0.8087, 0.25], ["C", "4b", 0, 0.8954, 0.25], ["C", "8c", 0.1072, 0.3134, 0.6201], ["C", "8c", 0.1064, 0.2322, 0.62], ["O", "8c", 0.0164, 0.0672, 0.6018], ["N", "8c", 0.092, 0.4407, 0.2617], ["N", "8c", 0.1544, 0.485, 0.7287], ["H", "8c", 0.1837, 0.3456, 0.5154], ["H", "8c", 0.1905, 0.1999, 0.5209]], "relaxed_in": "r²SCAN+rVV10", "starting_structure": "a measured one from the Crystallography Open Database"}, "ground_state": {"method": "r²SCAN+rVV10", "program": "our DFT code", "energy_above_hull_meV_per_atom": 242, "magnetic_order": "none"}, "notes_on_the_results": {"notes": ["The remaining notes are on the crystal's structure and ground state.", "Its volume ends 5% smaller than in the measured structure from which it began."]}, "run_times": {"this_property": ["Our DFT code, r²SCAN+rVV10 single point with density of states (38 atoms, 4×4×4 k-mesh, 648-point k-mesh for the density of states): 94 s on 16 vCPUs (AMD EPYC)."]}}